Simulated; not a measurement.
{"formula": "Li2Pt3S4", "space_group": "P2_1/c", "property": "Bader charges", "method": {"name": "r²SCAN, with Bader's analysis of the density", "program": "our DFT code", "known_error": "In our tests on over 100 crystals, our DFT code's and VASP's mean charges of an element differed by 0.01 e in the median, and by about 0.3 e at most, in perchlorates, where our DFT code's match a calculation with all the electrons."}, "notes": ["Sites are numbered by element in the order of the structure's list, and are given only where an element's atoms differ by 0.05 e or more.", "A Bader charge is not an oxidation state: in a salt it's usually smaller, and in an alloy it also counts how the atoms share the space.", "Our own script averages the atoms' charges, and gives any maximum of the density on a bond between two like atoms of a non-metal or metalloid to those atoms.", "The values leave out spin–orbit coupling.", "The remaining notes are on the crystal's structure and ground state.", "The gap in r²SCAN is typically 20 to 30% too narrow, by our tests.", "With spin–orbit coupling a gap in r²SCAN is usually too narrow, so it needn't be nearer the real one than the gap without."], "values": {"mean_charges_e": {"Li": 0.89, "Pt": 0.13, "S": -0.55}, "charges_of_unlike_sites_e": {"S1": -0.6, "S2": -0.5}, "mean_basin_volumes_Å3": {"Li": 3.4, "Pt": 20.3, "S": 19.7}}, "structure": {"cell": {"a": 4.984, "b": 10.145, "c": 6.175, "beta": 110.09}, "sites": [["Li", "4e", 0.3615, 0.1954, -0.0041], ["Pt", "2a", 0, 0, 0], ["Pt", "4e", 0.2774, 0.6293, 0.0348], ["S", "4e", 0.0495, 0.6909, 0.298], ["S", "4e", 0.4618, 0.5502, 0.7597]], "relaxed_in": "r²SCAN", "starting_structure": "a calculated one from the Open Quantum Materials Database"}, "ground_state": {"method": "r²SCAN", "program": "our DFT code", "energy_above_hull_meV_per_atom": 39, "magnetic_order": "none"}, "run_times": {"this_property": ["Our DFT code, r²SCAN single point with Bader charges (18 atoms, 144 k-points): 16 s on 16 vCPUs (Intel Xeon)."]}}